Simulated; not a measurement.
{"formula": "MgSnGeO5", "space_group": "C2/c", "property": "Mössbauer parameters", "of": {"nucleus": "119Sn"}, "method": {"name": "r²SCAN", "program": "dft", "known_error": "In our tests its isomer shifts missed 27 measured ones by 0.12 mm/s on average, and its splittings were typically a quarter off, and too large for tin(II)."}, "notes": ["The parameters are for atoms at rest. Velocities are for the γ ray of 23.87 keV. The splitting has the sign of eQVzz, for the excited level's tabulated quadrupole moment Q of −132 mb (Stone, IAEA, INDC(NDS)-0833, 2021).", "The isomer shift is against CaSnO₃ or SnO₂, from the density at the nucleus by a straight line that is fitted to the measured shifts of 27 sites. How well it ranks similar crystals hasn't been tested.", "Spin–orbit coupling is left out, which can move the gradients at and beside Sn. In our tests it moved some heavy elements' by next to nothing, and Bi's in Bi₂Se₃ by over half.", "Where the asymmetry is near 1, the signs and Vzz's axis say little.", "The remaining notes are on the crystal's structure and ground state.", "The gap in r²SCAN is typically 20 to 30% too narrow, by our tests."], "values": {"sites": {"Sn": {"isomer_shift_mm_per_s": 0.05, "quadrupole_splitting_mm_per_s": 0.82, "Vzz_1e21_V_per_m2": -8.92, "asymmetry": 0.84, "Vzz_axis": "towards a neighbouring O"}}}, "structure": {"cell": {"a": 6.518, "b": 8.742, "c": 7.263, "beta": 113.24}, "sites": [["Mg", "4e", 0, 0.3329, 0.25], ["Sn", "4a", 0, 0, 0], ["Ge", "4e", 0, 0.6787, 0.25], ["O", "4e", 0, 0.1021, 0.25], ["O", "8f", 0.1407, 0.2026, 0.644], ["O", "8f", 0.1679, 0.4517, 0.9278]], "relaxed_in": "r²SCAN", "starting_structure": "a calculated one from the Alexandria database"}, "ground_state": {"method": "r²SCAN", "program": "dft", "energy_above_hull_meV_per_atom": 105, "magnetic_order": "none"}, "notes_on_the_results": {"notes": ["By Löwdin's projections, Sn's valence shell holds 0.81 s and 1.48 p electrons, of which the p orbital along the axis of Vzz holds 0.50 electrons, and the two across it 0.49 each on average. These counts move charge from anions to cations, so they compare only between sites with like neighbours, and to about 0.03 electron. In our tests an imbalance of under 0.2 electron followed the gradient poorly. In a few test crystals an s electron was worth about +3.6 mm/s of shift, and a p electron −0.4."]}, "run_times": {"this_property": ["r²SCAN single point with electric field gradients (16 atoms, 245 k-points): 7 s on 16 vCPUs (AMD EPYC).", "r²SCAN single point (16 atoms, 245 k-points): 10 s on 16 vCPUs (AMD EPYC).", "Together these used 4.5 vCPU-minutes."]}}